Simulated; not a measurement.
{"material": "MoIr₃ on GaN(000-1)", "family": "contacts to nitride semiconductors", "design": {"semiconductor": "GaN", "face": "(000-1)", "contact": "MoIr3"}, "name": "MoIr₃ on GaN(000-1)", "semiconductor": "GaN", "semiconductor_face": "(000-1)", "contact": "MoIr3", "contact_structure": "relaxed from COD 1523680", "contact_space_group": "P6_3/mmc", "spin": "none, so any magnetic order is left out", "terminating_element": null, "segregated_element": null, "method": "Periodic cells of alternating semiconductor and contact, each with two interfaces and its own orientation of the contact, which takes the strain. The learned potential PET-MAD chose each cell's endings and arrangement. Our DFT code then relaxed all but the semiconductor's middle in r²SCAN (PAW, 480 eV). A barrier joins r²SCAN's Fermi level to the bulk's HSE06 band edges through the electrostatic potential in that middle, with spin–orbit coupling in the valence edge. It is the named face's, and the interface energy is the mean of that face's and the opposite one's. The interface energy is against the bulk semiconductor and the strained contact, whose strain energy is the learned potential's, at the chemical potentials given, which are in the middle of any range that is left free, and against the pure element for any added atoms. That with no reservoir has each cell at the potentials that favour it least, of those that the two crystals allow. A relaxation has settled once its forces are under 0.12 eV/Å and the next step promises under 0.03 eV, or once they are under 0.35 eV/Å and two steps have gained under 0.03 eV.", "check_against_measurements": {"summary": "This method failed its comparison with measurements on such contacts. Against published electron barriers of 13 contacts on GaN and AlN, it was 1.16 eV off (root mean square), though studies of n-type and p-type layers differ by more than that among themselves. Within one study, the difference between two contacts was 1.00 eV off, which is worse than the 0.42 eV of predicting none. AlGaN₂, BN, most compounds and interface energies are unchecked. That comparison came before the search was made to favour stoichiometric faces, and a rerun of most of its cases was still worse than predicting none. The calculated gaps of GaN and AlN are 3.15 and 5.61 eV, against a measured 3.43 (Liu et al., MRS Proceedings) and 6.02 (Physical Review B 82, 075208, 2010). So these values are this method's, and aren't known to be a real contact's.", "properties": {}}, "notes": ["with one cell, the barrier is that of the arrangement found, and another search could give a different one", "on this polar face the barrier is rough, as the potential's slope in the semiconductor's middle is followed in a straight line to the face", "every interface is clean and at 0 K; the search lets the outer 3 to 4 Å of each crystal mix, which for a reactive metal can take up most or all of the contact, as that may be only 11 Å thick", "the search is short and can miss the lowest arrangement, and the barriers have no image lowering or band bending", "the k-mesh is shifted to leave out the zone's centre, so states at a band's very edge aren't sampled; a negative barrier means that the Fermi level lies in the band, and its size is rough", "VASP supplied the band edges' small steps from the k-mesh to the true extrema, and the spin–orbit shift", "in choosing the cells, any more or less N than a stoichiometric face has was priced at whichever end of the semiconductor's range of chemical potentials favours it least", "the search could add or remove outer atoms, so the element that meets the contact needn't be the one that usually ends this face"], "electron_barrier_eV": 2.56, "hole_barrier_eV": 0.59, "hse06_band_gap_eV": 3.15, "interface_energy_J_per_m2": 1.62, "interface_energy_with_no_reservoir_J_per_m2": 2.43, "values_are": "means over the cells", "cells_without_a_result": 0, "barrier_standard_error_eV": 0.27, "barrier_standard_error_is": "from the 0.27 eV by which such a contact's cells usually scatter", "chemical_potentials_against_the_elements_eV": {"Ga": -0.65, "N": -0.65, "Mo": -0.72, "Ir": -0.24}, "cells": [{"contact_face": "(0001)", "contact_strains_percent": [0.4, 0.4], "area_angstrom2": 26.4, "formula": "Ga27Ir18Mo5N24", "electron_barrier_eV": 2.56, "hole_barrier_eV": 0.59, "interface_energy_J_per_m2": 1.62, "rough_electron_barrier_at_the_opposite_face_eV": 1.52, "k_mesh": [6, 6, 1], "largest_force_eV_per_angstrom": 0.114, "relaxation_settled": true, "thickest_mixed_layer_angstrom": 0.0, "contact_atoms": 23, "contact_atoms_over_3.6_angstrom_from_the_semiconductors": 13, "structure_from_the_learned_potential": {"lattice_angstrom": [[4.783, 2.761, 0.0], [-4.783, 2.761, 0.0], [-1.602, -0.893, 36.021]], "species": ["Mo", "Ir", "Ir", "Ir", "Ir", "Ir", "Ir", "Mo", "N", "Ga", "Ga", "Ga", "N", "N", "Ga", "Ga", "Ga", "N", "N", "N", "Ga", "Ga", "Ga", "N", "N", "N", "Ga", "Ga", "Ga", "N", "N", "N", "Ga", "Ga", "Ga", "N", "N", "N", "Ga", "Ga", "Ga", "N", "N", "N", "Ga", "Ga", "Ga", "N", "N", "N", "Ga", "Ga", "Ga", "N", "N", "N", "Ga", "Ga", "Ga", "Ir", "Ir", "Ir", "Mo", "Ir", "Ir", "Ir", "Mo", "Ir", "Ir", "Ir", "Ir", "Mo", "Ir", "Ir"], "cartesian_positions_angstrom": [[1.604, 0.904, -15.293], [-0.783, 5.046, -15.317], [1.598, 3.66, -15.316], [-0.79, 2.288, -15.316], [0.022, 0.887, -13.166], [-2.375, 2.307, -13.165], [2.378, 2.281, -13.164], [0.008, 3.666, -13.181], [0.001, 3.677, -10.133], [-1.633, 2.757, -10.741], [0.019, 0.032, -10.738], [1.618, 2.724, -10.74], [-1.594, 0.917, -10.038], [1.595, 0.917, -9.993], [-1.594, 0.918, -8.094], [1.594, 0.918, -8.072], [-0.0, 3.678, -8.126], [-1.584, 2.759, -7.462], [1.587, 2.767, -7.464], [-0.005, -0.013, -7.464], [-1.589, 2.76, -5.508], [-0.001, -0.005, -5.509], [1.592, 2.765, -5.509], [-3.188, 3.681, -4.876], [3.188, 3.68, -4.872], [-0.001, 3.681, -4.867], [-3.188, 3.682, -2.917], [3.188, 3.682, -2.917], [0.0, 3.682, -2.917], [-1.594, 2.761, -2.277], [0.0, 0.0, -2.277], [1.594, 2.761, -2.277], [-1.594, 2.761, -0.32], [0.0, 0.0, -0.32], [1.594, 2.761, -0.32], [-3.188, 3.682, 0.32], [3.188, 3.682, 0.32], [0.0, 3.682, 0.32], [-3.188, 3.682, 2.277], [3.188, 3.682, 2.277], [0.0, 3.682, 2.277], [-1.594, 2.761, 2.917], [0.0, 0.0, 2.917], [1.594, 2.761, 2.917], [-1.594, 2.764, 4.869], [0.002, 0.002, 4.88], [1.595, 2.764, 4.872], [-3.179, 3.688, 5.502], [3.182, 3.689, 5.501], [-0.002, 3.675, 5.502], [-0.005, 3.747, 7.464], [-1.537, 0.897, 7.462], [-3.24, 3.649, 7.464], [-0.001, 5.525, 8.088], [1.594, 2.765, 8.063], [-1.595, 2.764, 8.092], [1.597, 2.764, 9.939], [-1.592, 2.768, 9.981], [-4.78, 2.766, 11.848], [2.256, 4.218, 11.883], [0.007, 2.61, 11.887], [2.522, 1.47, 11.887], [-1.592, 2.769, 14.052], [3.176, 2.808, 14.123], [0.776, 4.117, 14.124], [0.844, 1.382, 14.126], [0.003, 0.009, 16.281], [2.405, 1.4, 16.293], [0.005, 2.757, 16.292], [-2.402, 1.392, 16.293], [0.807, 1.387, 18.496], [-1.591, 2.772, 18.474], [0.794, 4.149, 18.497], [3.188, 2.78, 18.497]]}, "structure_relaxed_in_r2scan": {"lattice_angstrom": [[4.783, 2.761, 0.0], [-4.783, 2.761, 0.0], [-1.596, -0.907, 35.955]], "species": ["Mo", "Ir", "Ir", "Ir", "Ir", "Ir", "Ir", "Mo", "N", "Ga", "Ga", "Ga", "N", "N", "Ga", "Ga", "Ga", "N", "N", "N", "Ga", "Ga", "Ga", "N", "N", "N", "Ga", "Ga", "Ga", "N", "N", "N", "Ga", "Ga", "Ga", "N", "N", "N", "Ga", "Ga", "Ga", "N", "N", "N", "Ga", "Ga", "Ga", "N", "N", "N", "Ga", "Ga", "Ga", "N", "N", "N", "Ga", "Ga", "Ga", "Ir", "Ir", "Ir", "Mo", "Ir", "Ir", "Ir", "Mo", "Ir", "Ir", "Ir", "Ir", "Mo", "Ir", "Ir"], "cartesian_positions_angstrom": [[1.598, 0.915, -15.266], [-0.8, 5.05, -15.317], [1.586, 3.678, -15.317], [-0.791, 2.293, -15.317], [0.005, 0.87, -13.168], [-2.358, 2.322, -13.169], [2.352, 2.314, -13.167], [0.002, 3.671, -13.132], [0.0, 3.681, -10.18], [-1.654, 2.741, -10.731], [0.013, 0.062, -10.733], [1.643, 2.719, -10.73], [-1.594, 0.92, -10.016], [1.595, 0.92, -9.984], [-1.594, 0.92, -8.082], [1.594, 0.92, -8.065], [0.0, 3.681, -8.137], [-1.579, 2.766, -7.466], [1.583, 2.771, -7.466], [-0.003, -0.016, -7.466], [-1.586, 2.763, -5.507], [-0.0, -0.008, -5.507], [1.587, 2.766, -5.507], [-3.187, 3.682, -4.881], [3.188, 3.68, -4.879], [-0.0, 3.682, -4.865], [-3.188, 3.682, -2.917], [3.188, 3.682, -2.917], [0.0, 3.682, -2.917], [-1.594, 2.761, -2.277], [0.0, 0.0, -2.277], [1.594, 2.761, -2.277], [-1.594, 2.761, -0.32], [0.0, 0.0, -0.32], [1.594, 2.761, -0.32], [-3.188, 3.682, 0.32], [3.188, 3.682, 0.32], [0.0, 3.682, 0.32], [-3.188, 3.682, 2.277], [3.188, 3.682, 2.277], [0.0, 3.682, 2.277], [-1.594, 2.761, 2.917], [0.0, 0.0, 2.917], [1.594, 2.761, 2.917], [-1.594, 2.761, 4.871], [0.001, 0.0, 4.879], [1.594, 2.763, 4.875], [-3.18, 3.686, 5.504], [3.184, 3.686, 5.504], [-0.002, 3.674, 5.504], [-0.005, 3.749, 7.464], [-1.533, 0.893, 7.464], [-3.242, 3.645, 7.464], [0.001, 5.523, 8.104], [1.595, 2.763, 8.062], [-1.594, 2.762, 8.097], [1.598, 2.761, 9.925], [-1.595, 2.765, 9.975], [-4.785, 2.766, 11.85], [2.412, 4.119, 11.911], [0.015, 2.794, 11.912], [2.36, 1.379, 11.911], [-1.597, 2.765, 13.998], [3.183, 2.762, 14.128], [0.801, 4.144, 14.13], [0.794, 1.391, 14.131], [0.001, 0.006, 16.246], [2.384, 1.393, 16.279], [0.003, 2.767, 16.28], [-2.397, 1.378, 16.28], [0.801, 1.39, 18.468], [-1.595, 2.768, 18.441], [0.798, 4.142, 18.468], [3.182, 2.767, 18.465]]}}], "notes_on_the_results": {"notes": ["the search could add or remove atoms at the chemical potentials given, as if from a reservoir, and the interface energy includes what that gained; had the two crystals been their only source, with pure elements left over, the same cells would give 2.43 J/m², or less if those elements reacted in turn"]}, "run_times": ["structure search with the learned potential PET-MAD (74 atoms): 314 s on 16 vCPUs (AMD EPYC).", "r²SCAN relaxation in our DFT code (74 atoms): 197 s on 16 vCPUs (AMD EPYC).", "r²SCAN single point in our DFT code (74 atoms): 251 s on 16 vCPUs (AMD EPYC)."]}